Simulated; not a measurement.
{"formula": "RbCaScBr6", "space_group": "P-31c", "property": "lattice thermal conductivity", "of": {"temperature_K": 300}, "method": {"name": "harmonic phonons by finite displacements in r²SCAN+rVV10", "program": "Our DFT code for the forces and phonopy 4.13 for the interpolation, with our own scripts for the force constants and sums", "known_error": "In our tests of r²SCAN, 11 of 136 crystals with a measured structure had an imaginary mode, and in 7 crystals whose lowest mode was at 20i to 73i cm⁻¹, VASP's lay within 9 cm⁻¹ of it."}, "notes": ["Wavevectors q are in the reciprocal axes of the conventional cell.", "The remaining notes are on the crystal's structure and ground state.", "The gap of a halide in r²SCAN+rVV10 is typically 25 to 35% too narrow, by our tests."], "caution": "Some of these results are doubtful; see the notes after them.", "structure": {"cell": {"a": 7.219, "c": 14.288}, "sites": [["Rb", "2b", 0, 0, 0], ["Ca", "2c", "1/3", "2/3", 0.25], ["Sc", "2d", "2/3", "1/3", 0.25], ["Br", "12i", 0.0228, 0.3848, 0.6401]], "relaxed_in": "r²SCAN+rVV10", "starting_structure": "a calculated one from the Alexandria database"}, "values": {"conductivity_W_per_m_K": null}, "ground_state": {"method": "r²SCAN+rVV10", "program": "our DFT code", "energy_above_hull_meV_per_atom": 23, "magnetic_order": "none"}, "notes_on_the_results": {"notes": ["No conductivity was calculated, since the Boltzmann equation needs every phonon to be real.", "There are imaginary modes at 2 of the 5 wavevectors that were calculated. The lowest calculated mode is 11i cm⁻¹ at q = (1/3, 0, 0). It has 90% of its kinetic energy on Br. Br moves furthest. So the crystal would probably distort at 0 K, unless zero-point motion prevents it. Heat can make such a structure stable, which harmonic phonons can't show."]}, "run_times": {"this_property": ["Our DFT code, r²SCAN+rVV10 single point, 2 runs (18 atoms): 45 s (30 k-points) and 54 s (24 k-points) on 4 vCPUs (Intel Xeon).", "Our DFT code, r²SCAN+rVV10 single point, 77 runs: from 5 s (18 atoms, 24 k-points) to 83 s (54 atoms, 10 k-points) on 16 vCPUs, summing to 41 min.", "Our DFT code, r²SCAN DFPT permittivity and Born charges with their ground state (18 atoms, 32 k-points, further k-points of its own for the field's response): 9 s on 16 vCPUs (AMD EPYC).", "phonopy, phonon spectrum and thermal properties from given force constants (18 atoms): 10 s on 4 vCPUs (Intel Xeon).", "phonopy, phonon density of states from given force constants (18 atoms): 5 s on 4 vCPUs (Intel Xeon).", "Together these used 11 vCPU-hours."]}}